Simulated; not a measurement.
{"formula": "YOF", "space_group": "R-3m", "property": "surface energy and band edges", "of": {"face": "(0 1 -1 2)", "termination": "OF, with Y at 0.72 Å beneath it as cut"}, "method": {"name": "r²SCAN on a slab, with HSE06 for the band edges that are marked so", "program": "dft", "known_error": "In our tests on ten faces, ionisation energies were on average 0.4 eV off in HSE06 and 0.8 in r²SCAN, and up to 1.1 and 1.7 too low (MgO), and seven faces' affinities 0.3 and 0.4 eV off on average, and up to 0.9 and 1.2; the surface energy is untested."}, "notes": ["The band edges are the crystal's own, and leave out the face's states in the gap.", "The cut breaks 7.9 Y–F (2.43 Å) and 7.9 Y–O (2.26 Å) bonds per nm², for the two new faces together.", "The slab is bare and stoichiometric. A learned potential (PET-OMat) chose its cut and starting positions, from which r²SCAN relaxed it, with its middle held. A reconstruction may have been missed.", "The remaining notes are on the crystal's structure and ground state.", "The gap in r²SCAN is typically 20 to 30% too narrow, by our tests."], "values": {"surface_energy_J_per_m2": 0.85, "ionisation_energy_eV": 6.83, "electron_affinity_eV": 1.33, "ionisation_energy_hse06_eV": 7.56, "electron_affinity_hse06_eV": 0.92, "gap_at_face_eV": 5.23, "filled_surface_states_above_valence_top_eV": 0.26, "tensile_surface_stress_averaged_over_directions_N_per_m": 2.5, "outer_atoms_move_out_from_slab_middle_A": {"F": 0.12, "O": -0.09}}, "structure": {"cell": {"a": 3.797, "c": 18.904}, "sites": [["Y", "6c", 0, 0, 0.2415], ["O", "6c", 0, 0, 0.1213], ["F", "6c", 0, 0, 0.3695]], "relaxed_in": "r²SCAN", "starting_structure": "a measured one from the Crystallography Open Database", "slab": {"atoms": 42, "thickness_A": 21.7, "surface_cell": {"a": 3.8, "b": 6.67, "gamma": 90.0}}}, "ground_state": {"method": "r²SCAN", "program": "dft", "energy_above_hull_meV_per_atom": 0, "magnetic_order": "none"}, "run_times": {"this_property": ["The learned potential PET-OMat, screening and relaxations of candidate slabs, 3 runs (at most 128 atoms): from 40 s (1 face) to 2.4 min (13 faces) on 16 vCPUs (AMD EPYC), summing to 3.8 min.", "r²SCAN relaxation in a fixed cell, 2 runs (25 k-points, cell with vacuum): 15 s (12 atoms, 3 steps) and 49 s (18 atoms, 4 steps) on 4 vCPUs.", "r²SCAN relaxation in a fixed cell, 4 runs (15 k-points, cell with vacuum): from 21 s (30 atoms, 5 steps) to 1.8 min (42 atoms, 6 steps) on 16 vCPUs, summing to 3.4 min.", "r²SCAN single point, 10 runs: from 2 s (6 atoms, 144 k-points) to 76 s (30 atoms, 18 k-points, cell with vacuum) on 4 vCPUs, summing to 3.7 min.", "r²SCAN single point, 2 runs (42 atoms, 18 k-points, cell with vacuum): 21 to 33 s each on 16 vCPUs (Intel Xeon).", "r²SCAN single point with band energies, 3 runs: from 1 s (6 atoms, 108 k-points, bands at 1 k-point) to 26 s (18 atoms, 36 k-points, bands at 16 k-points, cell with vacuum) on 4 vCPUs, summing to 29 s.", "r²SCAN single point with band energies, 2 runs (42 atoms, 18 k-points, cell with vacuum): 68 s (bands at 26 k-points) and 72 s (bands at 32 k-points) on 16 vCPUs (AMD EPYC).", "HSE06 single point with band energies (6 atoms, 64 k-points, bands at 2 k-points): 7 s on 16 vCPUs (AMD EPYC).", "HSE06 single point, 3 runs (cell with vacuum): from 17 s (12 atoms, 16 k-points) to 4.0 min (30 atoms, 8 k-points) on 16 vCPUs, summing to 7.7 min.", "Together these used 5.2 vCPU-hours.", "These runs were for 3 cuts of its faces together."]}}